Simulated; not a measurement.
{"formula": "CoMn5Se12", "space_group": "C2/m", "property": "band gap", "method": {"name": "HSE06, without phonons or spin–orbit coupling", "program": "dft", "known_error": "In our tests HSE06 left no gap in two magnets that are measured to have one of about 1 eV or more."}, "notes": ["The calculation keeps the crystal's symmetry, so it could miss a gap that needs orbitals or charges to order, or atoms to pair.", "The remaining notes are on the crystal's structure and ground state.", "Without a U, r²SCAN+rVV10 can turn an insulating sulfide or selenide with moments into a metal, as r²SCAN did GaV₄S₈ in our tests, though most such metals had no gap in HSE06 either.", "r²SCAN+rVV10 can give a metal moments that are too large, or that the real one lacks, and can choose the wrong order."], "structure": {"cell": {"a": 6.115, "b": 10.595, "c": 11.629, "beta": 100}, "sites": [["Co", "2a", 0, 0, 0], ["Mn", "2d", 0, 0.5, 0.5], ["Mn", "4g", 0, 0.3333, 0], ["Mn", "4h", 0, 0.1666, 0.5], ["Se", "4i", 0.2071, 0, 0.6224], ["Se", "4i", 0.3624, 0, 0.1176], ["Se", "8j", 0.1229, 0.1617, 0.8824], ["Se", "8j", 0.207, 0.3333, 0.6224]], "relaxed_in": "r²SCAN+rVV10", "starting_structure": "a guess, made by putting other elements into another crystal's structure, and relaxing or resizing it with learned potentials"}, "values": {"band_gap_eV": 0.0}, "ground_state": {"method": "r²SCAN+rVV10", "program": "dft", "energy_above_hull_meV_per_atom": 19, "band_gap_eV": 0.0, "magnetic_order": "ferromagnetic"}, "notes_on_the_results": {"notes": ["It isn't counted as a half-metal in HSE06: the minority spin has a gap of 1.27 eV, but the Fermi level lies at or beyond its lower edge."]}, "run_times": {"this_property": ["HSE06 single point with band energies, 2 runs (18 atoms, 45 k-points, bands at 12 k-points, spin-polarised): 94 to 99 s each on 32 vCPUs (AMD EPYC).", "PBEsol+U single point, 6 runs (18 atoms, 9 k-points, spin-polarised): 12 to 32 s each on 4 vCPUs (Intel Xeon), summing to 1.9 min.", "PBEsol+U search for the lowest filling of the orbitals (18 atoms, 9 k-points, spin-polarised, light settings): 6.0 min on 4 vCPUs (Intel Xeon).", "Together these used 2.2 vCPU-hours."]}}